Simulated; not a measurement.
{"formula": "HgV4Cl8", "space_group": "C2/m", "property": "refractive index and optical absorption", "method": {"name": "r²SCAN+U by independent particles, moved to HSE06's gap, without excitons, local fields, phonons or spin–orbit coupling", "program": "dft", "known_error": "We have no test on magnets, and in our tests on 54 other crystals with direct gaps over 1.2 eV, it missed the refractive index measured below the gap by 3% on average."}, "notes": ["In a magnet one shift for all transitions is crude, and those within an ion's own shell, which colour many such crystals, are missing. Its magnetic order, with its orbitals, has less symmetry than the given structure, and so adds to any difference between polarisations. Domains, or warmth, would average that part out. If p, d or f levels of Hg form a band edge, spin–orbit coupling mixes them, which can brighten a weak or forbidden transition, though not one that parity forbids, and can shrink the spread between polarisations.", "The onsets share the error of HSE06's gap. In our tests on 44 magnetic insulators of 3d metals, HSE06 missed the measured gap, mostly an edge of absorption, by 0.7 eV on average, and was usually too wide.", "The remaining notes are on the crystal's structure and ground state.", "In our tests on five chlorides and bromides, the gap in r²SCAN with a U was up to 1.5 eV too narrow.", "r²SCAN+U can choose the wrong magnetic order, or give one to a crystal that really has none."], "caution": "The crystal's structure or ground state is in some doubt; see the notes after the results.", "structure": {"cell": {"a": 17.772, "b": 3.638, "c": 12.258, "beta": 131.07}, "sites": [["Hg", "2a", 0, 0, 0], ["V", "4i", 0.1479, 0, 0.4703], ["V", "4i", 0.3358, 0, 0.1731], ["Cl", "4i", 0.0393, 0, 0.7348], ["Cl", "4i", 0.2917, 0, 0.9313], ["Cl", "4i", 0.3349, 0, 0.6529], ["Cl", "4i", 0.3648, 0, 0.4038]], "relaxed_in": "r²SCAN+U (U = 1 eV on V)", "starting_structure": "a calculated one from the Alexandria database"}, "values": {"refractive_index_at_long_wavelengths": 1.95, "electronic_permittivity": 3.81, "refractive_index_at_589_nm": 2.01, "refractive_index_at_589_nm_by_polarisation": {"at 5° from c": 1.97, "nearly perpendicular to the bc plane": 1.99, "along b": 2.07}, "birefringence_at_long_wavelengths": 0.077, "birefringence_at_589_nm": 0.099, "abbe_number": 22, "onset_of_direct_absorption_at_1_per_μm_eV": 3.37, "onset_above_band_gap_eV": 0.16, "onset_of_direct_absorption_at_10_per_μm_eV": 4.18, "direct_absorption_at_589_nm_per_μm": 0, "efficiency_of_an_ideal_solar_cell_0.5_μm_thick_by_direct_absorption_percent": 1.7}, "ground_state": {"method": "r²SCAN+U", "program": "dft", "energy_above_hull_meV_per_atom": 41, "magnetic_order": "antiferromagnetic"}, "notes_on_the_results": {"notes": ["Every transition is moved up by 0.61 eV, which makes the least direct gap 3.26 eV, as in HSE06. The band gap in HSE06 is 3.21 eV, and without phonons nothing is absorbed between the two.", "The transition across r²SCAN+U's least direct gap is weak: its Kane energy 2|p|²/m is 0.07 eV, as a mean over polarisations. The first transition at that point whose mean Kane energy is 1 eV or more lies 1.02 eV higher.", "Some polarisation reaches 1 per μm at 3.29 eV, and at 3.68 eV all of them do, a spread of 0.39 eV. The first polarisation lies at 32° from b and the last at 22° from c, 64° apart. In between, the strongest absorption falls back to 1.8 per μm, at 3.54 eV.", "Up to 10 eV, the mean ε₂, smoothed by 0.1 eV, has peaks of 1.8 at 4.3 eV, 1.8 at 5.2 eV and 5.1 at 7.8 eV.", "The remaining notes are on the crystal's structure and ground state.", "In its magnetic order, a distortion strains the crystal by up to 0.3% and shifts atoms by up to 0.02 Å, which is averaged out in the structure that is given."]}, "run_times": {"this_property": ["HSE06 single point with band energies (26 atoms, 12 k-points, bands at 6 k-points, spin-polarised): 38 s on 16 vCPUs (AMD EPYC).", "r²SCAN+U single point with independent-particle optics (26 atoms, 72 k-points, 279 bands, k·p interpolation between the k-points, spin-polarised): 1.9 min on 16 vCPUs (AMD EPYC).", "r²SCAN+U single point with independent-particle optics (26 atoms, 72 k-points, 1 k-point for the optics, 90 empty bands, spin-polarised): 39 s on 16 vCPUs (AMD EPYC).", "Together these used 50 vCPU-minutes."]}}